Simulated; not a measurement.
{"what": "Modifying a surface, as before an etch: added Cl, on bare Mo(211)", "coverage": "6 Cl atoms in the cell, which is 6.2 per nm², or 3/4 for each (1×1) cell of the unreconstructed face", "series": "The coverage changes, through 1, 2, 4, 6, 8, 12 and 16 in the cell.", "method": "Plane-wave PAW DFT in our DFT code, with a smooth cutoff centred on 570 eV, a shifted 3×4 mesh, a dipole correction, and Gaussian smearing of 0.2 eV, extrapolated to zero. Slabs and gases were relaxed in r²SCAN+rVV10. RPBE and rev-vdW-DF2 are single points on the r²SCAN+rVV10 structures and lattice, and of those only rev-vdW-DF2 has dispersion. The cell keeps the untreated lattice, so a modified layer can be strained. Energies have no zero-point, thermal or spin–orbit terms, and none is a barrier. Each slab's energy had a search for lower electronic states, spin-polarised ones included. Each gas is the lowest of a few shapes, in each functional's own lowest spin, which needn't be the measured ground state.", "starting_surface": "Mo₆₄, over 96.8 Å². The slab was cut from the bulk crystal, with 8 atomic layers. The lowest 3 are held at the bulk's places.", "search": "Basin hopping with short anneals, on the learned potentials PET-MAD-XS and PET-MAD-S (1.6), which have no spin, tried 7,379 structures, with the added atoms on the surface, in its bonds and beneath it. The lowest structures at a lower coverage (repeated at other sites) and with other added elements were also tried here, first on a learned potential. The surface's own atoms could move, but none was added or lost. A structure didn't count if a molecule had come off, if two like added atoms had bonded, if one lay among the held atoms, or if it stood over 6 Å above the starting top. DFT calculated 8 of them and relaxed 7, with PET-MAD-S choosing the optimiser's steps. 8 others went uncalculated, for want of time. The lowest in this cell needn't be the real surface's form, nor one that it can reach.", "known_errors": "This kind's check against measurements passed for structures, and missed for energies and levels. In r²SCAN+rVV10, 25 bond lengths of adatoms on metals, Si and Ge were off by a mean 1.3% (0.03 Å), and the commonest site was right in all 30 layers, though for I on Ni(100) the lowest structure was a rebuilt one, and not the measured overlayer. It overbound H, O, Cl and I on metals by a mean 12% of the bond to the free atom (0.41 eV in 14 cases, against a mark of 8%), and by 28% in the four with a halogen. On those 14, rev-vdW-DF2 erred by 12% and RPBE by 5%. They take the lowest calculated coverage, which can be below the measured one. In r²SCAN+rVV10, eight changes of a work function, ionisation energy or electron affinity were off by a mean 38% (0.51 eV, against a mark of 25%), and 11 of 12 measured signs were right. The largest error was 87% (2.6 eV), for O on diamond, where the search found a rebuilt layer that the real surface needn't have. Against nine measured enthalpies of reactions among main-group gases, the bare electronic energies were off by a mean 2% (0.16 eV) in r²SCAN+rVV10, 8% in RPBE, 5% in rev-vdW-DF2 and 2% in HSE06. Against four of tungsten's fluorides, which also lack spin–orbit coupling, r²SCAN+rVV10 overbound by a mean 7% (0.9 eV). Removal energies haven't been checked against measurements, and aren't etch rates. They can jump by several eV between coverages, with how well the hole heals. Of about 1,600 whose remaining atoms another calculation also reached, a fifth were over 10% lower with the rest in its lowest known form. RPBE's removal energies can be far below the others'. In one test each on Si, TiN and HfO₂, relaxing the slabs in RPBE at its own volume raised them by 1, 5 and 19% (up to 0.65 eV), which closed under a fifth of that difference. A second search, twice as hard and from another seed, ended over 0.05 eV a cell above or below the first in 3 of 78 plain overlayers, and in 33 of 76 rebuilt layers. Those 33 differed by a median 3% of the mean reaction energy (0.04 eV), and four by over 10%. On the same structures and one k-point, VASP differed from our DFT code by a mean 0.7% in both 173 reaction energies (0.01 eV) and 100 removal energies (0.03 eV).", "doubts": ["Some of these results are doubtful; see the notes after them."], "lowest_structure_in_r²SCAN+rVV10": "The added atoms lie on the surface, and break none of its back bonds.", "reaction_energies_eV (negative is downhill)": [{"reaction": "1/2 Cl₂(g) → Cl(surface)", "mean_from_the_starting_surface": {"r²SCAN+rVV10": -3.35, "RPBE": -2.66, "rev-vdW-DF2": -3.08}, "methods_on_its_sign": "they agree", "mean_from_4_to_6_in_the_cell": {"r²SCAN+rVV10": -2.82, "RPBE": -1.98, "rev-vdW-DF2": -2.56}}, {"reaction": "Cl(g) → Cl(surface)", "mean_from_the_starting_surface": {"r²SCAN+rVV10": -4.66, "RPBE": -3.95, "rev-vdW-DF2": -4.49}, "methods_on_its_sign": "they agree"}, {"reaction": "HCl(g) → Cl(surface) + 1/2 H₂(g)", "mean_from_the_starting_surface": {"r²SCAN+rVV10": -2.39, "RPBE": -1.75, "rev-vdW-DF2": -2.22}, "methods_on_its_sign": "they agree"}], "taking_off_an_atom": {"about": "The energy to take one atom of the surface into the gas, alone or with ligands from within 5 Å. PET-MAD-S ranked up to 12 unlike atoms that have enough within that reach, mostly with only their own and the nearest others, and DFT relaxed what the easiest of those left behind. That had no further search, so each value is an upper bound on its reaction's energy in this cell. A lone atom was taken from a modified site. Bonds and moves are net changes, since a like atom can drop into the hole. Only these products were tried.", "from_this_surface": [{"leaves_as": "Mo(g)", "its_unpaired_electrons_in_r²SCAN+rVV10": 6, "energy_eV": {"r²SCAN+rVV10": 6.81, "RPBE": 6.27, "rev-vdW-DF2": 7.48}, "methods_on_the_sign": "they agree", "bonds_cut": {"Mo–Mo": 5, "Mo–Cl": 2}, "net_bonds_gained_by_the_rest": {"Mo–Cl": 1}, "atoms_tried": 4, "largest_move_of_the_rest_Å": 1.71, "doubts": ["Some of these results are doubtful; see the notes after them."], "notes_on_the_results": {"doubts": ["It's magnetic in r²SCAN+rVV10 (1.1 μB over all atoms) but hardly or not at all in RPBE, so that may be r²SCAN's known excess of magnetism."]}}, {"leaves_as": "MoCl₄(g)", "its_unpaired_electrons_in_r²SCAN+rVV10": 2, "energy_eV": {"r²SCAN+rVV10": 9.21, "RPBE": 6.41, "rev-vdW-DF2": 8.76}, "methods_on_the_sign": "they agree", "bonds_cut": {"Mo–Cl": 8, "Mo–Mo": 5}, "its_ligands": "It had 2 of its 4 ligands, and took 2 from other atoms.", "atoms_tried": 7, "largest_move_of_the_rest_Å": 0.17, "doubts": ["Some of these results are doubtful; see the notes after them."], "notes_on_the_results": {"doubts": ["It's magnetic in r²SCAN+rVV10 (1.0 μB over all atoms) but hardly or not at all in RPBE, so that may be r²SCAN's known excess of magnetism."]}}, {"leaves_as": "MoCl₅(g)", "its_unpaired_electrons_in_r²SCAN+rVV10": 1, "energy_eV": {"r²SCAN+rVV10": 11.99, "RPBE": 8.81, "rev-vdW-DF2": 11.1}, "methods_on_the_sign": "they agree", "bonds_cut": {"Mo–Mo": 5, "Mo–Cl": 10}, "its_ligands": "It had 2 of its 5 ligands, and took 3 from other atoms.", "atoms_tried": 1, "largest_move_of_the_rest_Å": 0.15, "doubts": ["Some of these results are doubtful; see the notes after them."], "notes_on_the_results": {"doubts": ["It's magnetic in r²SCAN+rVV10 (1.4 μB over all atoms) but hardly or not at all in RPBE, so that may be r²SCAN's known excess of magnetism.", "In r²SCAN+rVV10 the program warned of: unconfirmed state.", "In RPBE the program warned of: unconfirmed state.", "In rev-vdW-DF2 the program warned of: unconfirmed state."]}}], "from_the_starting_surface": [{"leaves_as": "Mo(g)", "its_unpaired_electrons_in_r²SCAN+rVV10": 6, "energy_eV": {"r²SCAN+rVV10": 7.0, "RPBE": 6.47, "rev-vdW-DF2": 7.65}, "methods_on_the_sign": "they agree", "bonds_cut": {"Mo–Mo": 5}, "atoms_tried": 3, "largest_move_of_the_rest_Å": 0.06, "doubts": ["Some of these results are doubtful; see the notes after them."], "notes_on_the_results": {"doubts": ["It's magnetic in r²SCAN+rVV10 (1.6 μB over all atoms) but hardly or not at all in RPBE, so that may be r²SCAN's known excess of magnetism.", "In r²SCAN+rVV10 the program warned of: unconfirmed state.", "In RPBE the program warned of: unconfirmed state.", "In rev-vdW-DF2 the program warned of: unconfirmed state."]}}]}, "the_modified_layer": {"about": "All in r²SCAN+rVV10, as means over each group. For the surface's own atoms, two numbers are the values before and after the modification. Bonds are judged by distance. A back bond joins two of the starting surface's atoms, other than H and terminal groups, and counts as broken once it's 25% longer or another atom has gone into it. ICOHP (more negative for a stronger covalent bond, and not a bond energy) and the bond order ICOBI come from our DFT code's own, still provisional projection, and compare only between bonds of the same elements. Bader's charges are left out where their basins are in doubt. Löwdin's depend on the projection, and show only trends.", "added_atoms": [{"atoms": "4 Cl, bonded to 2 Mo", "height_over_those_Å": 2.02, "Bader_charge_e": -0.6, "Löwdin_charge_e": -0.3, "Cl–Mo": {"length_Å": 2.458, "ICOHP_eV": -2.72, "ICOBI": 0.4}}, {"atoms": "2 Cl, bonded to 3 Mo", "height_over_those_Å": 1.8, "Bader_charge_e": -0.61, "Löwdin_charge_e": -0.25, "Cl–Mo": {"length_Å": 2.572, "range_Å": [2.5, 2.66], "ICOHP_eV": -1.88, "ICOBI": 0.27}}], "lowest_and_highest_added_atom_over_the_starting_top_Å": [1.51, 2.11], "mean_distance_to_the_nearest_like_added_atom_Å": {"Cl": 3.56}, "the_surface's_atoms": [{"atoms": "6 Mo, bonded to 1 Cl of the added atoms", "rise_Å": 0.06, "Bader_charge_e": [-0.09, 0.18], "change_of_Löwdin_charge_e": 0.13, "back_bonds_an_atom": {"before": 5.7, "kept": 5.7}, "kept_back_bonds": {"to": "Mo", "length_Å": [2.669, 2.697], "ICOHP_eV": [-2.4, -2.24], "ICOBI": [0.668, 0.621]}}, {"atoms": "4 Mo, bonded to 2 Cl of the added atoms", "rise_Å": 0.07, "Bader_charge_e": [-0.16, 0.32], "change_of_Löwdin_charge_e": 0.23, "back_bonds_an_atom": {"before": 5.0, "kept": 5.0}, "kept_back_bonds": {"to": "Mo", "length_Å": [2.644, 2.685], "ICOHP_eV": [-2.58, -2.29], "ICOBI": [0.743, 0.648]}}], "broken_back_bonds_in_the_cell": 0, "the_cell's_net_and_summed_absolute_moments_μB": {"before": [0.0, 1.5], "after": [0.0, 0.5], "note": "0.5 of that last sum lies on the held atoms at the slab's back, and not in the modified layer."}}, "levels_eV": {"work_function_before_and_after": {"r²SCAN+rVV10": [4.2, 4.95], "RPBE": [3.93, 4.75], "rev-vdW-DF2": [4.35, 5.05]}, "its_change": {"r²SCAN+rVV10": 0.75, "RPBE": 0.82, "rev-vdW-DF2": 0.7}}, "other_structures": {"others_that_r²SCAN+rVV10_relaxed_to_within_0.01_to_0.2_eV_a_cell": 3, "some_with_other_sites_or_bonds (which needn't be the next lowest)": [{"r²SCAN+rVV10_energy_above_this_one_eV_a_cell": 0.1, "added_atoms": "5 Cl bonded to 2 Mo; 1 Cl bonded to 3 Mo. Broken bonds of the surface's own: 0."}, {"r²SCAN+rVV10_energy_above_this_one_eV_a_cell": 1.99, "added_atoms": "4 Cl bonded to 2 Mo; 2 Cl bonded to 3 Mo. Broken bonds of the surface's own: 3. New ones: 2."}]}, "structure": {"about": "Relaxed in r²SCAN+rVV10, in Cartesian Å, and without its 32 deepest atoms.", "cell": [[10.891, 0.0, 0.0], [0.0, 8.893, 0.0], [0.0, 0.0, 28.0]], "added": ["Cl 2.21 8.41 12.89", "Cl 7.66 8.41 12.89", "Cl 2.30 4.44 12.85", "Cl 7.74 4.44 12.85", "Cl 4.88 1.49 12.29", "Cl 10.32 1.49 12.29"], "others": ["Mo 6.32 4.47 10.86", "Mo 0.87 4.47 10.86", "Mo 3.54 8.82 10.86", "Mo 8.99 8.82 10.86", "Mo 6.39 0.01 10.85", "Mo 0.94 0.01 10.85", "Mo 3.72 4.49 10.85", "Mo 9.17 4.49 10.85", "Mo 4.56 2.24 9.75", "Mo 10.00 2.24 9.75", "Mo 4.54 6.69 9.71", "Mo 9.99 6.69 9.71", "Mo 7.27 2.23 9.67", "Mo 1.83 2.23 9.67", "Mo 7.25 6.63 9.67", "Mo 1.81 6.63 9.67", "Mo 8.24 4.45 8.42", "Mo 2.80 4.45 8.42", "Mo 8.22 0.00 8.40", "Mo 2.78 0.00 8.40", "Mo 5.48 0.01 8.38", "Mo 0.03 0.01 8.38", "Mo 5.48 4.44 8.37", "Mo 0.04 4.44 8.37", "Mo 6.38 2.23 7.17", "Mo 0.93 2.23 7.17", "Mo 0.93 6.67 7.16", "Mo 6.38 6.67 7.16", "Mo 9.10 2.23 7.15", "Mo 3.65 2.23 7.15", "Mo 9.10 6.67 7.15", "Mo 3.66 6.67 7.15"]}, "notes_on_the_results": {"doubts": ["Of the starting surface: It's magnetic in r²SCAN+rVV10 (1.5 μB over all atoms) but hardly or not at all in RPBE, so that may be r²SCAN's known excess of magnetism."]}, "run_times": ["r²SCAN+rVV10 relaxation of the starting surface in our DFT code, with other functionals' single points (64 atoms): 2,673 s on 32 vCPUs (AMD EPYC).", "r²SCAN+rVV10 relaxations of a gas in our DFT code, with other functionals' single points, 7 runs (1 to 6 atoms): 29 to 924 s each on 8 vCPUs (AMD EPYC, Intel Xeon).", "relaxations with the treatment undone, on the learned potential PET-MAD-S (1.6): 24 s on 32 vCPUs (AMD EPYC 9755).", "r²SCAN+rVV10 relaxations of the surfaces that products leave behind, in our DFT code, with other functionals' single points, 2 runs (63 to 69 atoms): 2,198 to 24,935 s each on 32 vCPUs (AMD EPYC, Intel Xeon 6975P-C).", "basin hopping on the learned potentials PET-MAD-XS and PET-MAD-S (1.6), 2 runs (70 atoms): 803 to 841 s each on 16 vCPUs (AMD EPYC, Intel Xeon).", "r²SCAN+rVV10 relaxations of a coverage's candidates in our DFT code, with other functionals' single points, 2 runs (70 atoms): 16,002 to 19,065 s each on 32 vCPUs (AMD EPYC, Intel Xeon).", "relaxations with a learned potential, and not DFT, 2 runs (70 atoms): 1 s each on one shared H100."]}